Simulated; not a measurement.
{"formula": "InAs", "space_group": "P6_3mc", "property": "point defect", "of": {"defect": "In on As's site"}, "method": {"name": "HSE06 supercell at one k-point, with the atoms held where r²SCAN+rVV10 left them after a search in PBEsol, and corrected for its size", "program": "VASP 6.6.1, with our DFT code for the band gap and the permittivities, our DFT code for the step to the valence-band top, and pydefect 0.10.1 for the correction", "known_error": "This sort of defect wasn't checked systematically, but donors' levels deeper than 0.1 eV were 0.3 eV from measured ones on average, and anion vacancies' 0.5 eV. Any check of this hybrid's levels against measurement, here or in the notes, used r²SCAN's step from the supercell's highest filled level to the valence-band top. None was repeated with the hybrid's own step, which is used here. That step is calculated in our DFT code, and is taken to be the same in VASP."}, "notes": ["Each charge's spin was chosen in PBEsol, at a k-point that splits degenerate levels, so a higher one may be the true one. Only the nearest neighbours are listed, so longer bonds may be left out."], "caution": "Some of these results are doubtful; see the notes after them.", "structure": {"cell": {"a": 4.291, "c": 7.054}, "sites": [["In", "2b", "1/3", "2/3", 0], ["As", "2b", "1/3", "2/3", 0.3743]], "relaxed_in": "r²SCAN+rVV10", "starting_structure": "a calculated one from the Open Quantum Materials Database"}, "values": {"host_band_gap_eV": 0.47, "stable_charges": [1, 0], "transition_levels": [{"charges": "+1/0", "above_valence_band_eV": 0.3, "below_conduction_band_eV": 0.17}]}, "ground_state": {"method": "r²SCAN+rVV10", "program": "our DFT code", "energy_above_hull_meV_per_atom": 7, "magnetic_order": "none"}, "notes_on_the_results": {"notes": ["Charges from +4 to −2 were calculated, in a supercell of 48 atoms whose images lie 11.1 Å apart. There, at one mean-value k-point, away from Γ, VASP relaxed 22 defect structures with PBEsol, and then, with r²SCAN+rVV10, the best at each charge that the defect held. A relaxation stops, often at its first step in the second functional, once it is predicted to gain under 4 meV more in the first or 8 meV in the second, and that gain is counted. One that runs out of steps may have up to 50 meV left. The size correction (after Kumagai and Oba) uses a static permittivity of 13.1 to 14.5 by axis, from our DFT code's perturbation theory with r²SCAN. That functional gives this crystal a direct gap of only 0.21 eV, so the permittivity is a rough one, from a coarse k-mesh that avoids the points of high symmetry.", "VASP then ran HSE06 on four of the defect's structures and on the perfect cell, with the atoms held. Those are the states that were stable in r²SCAN or might become so, and the hybrid hasn't tested any other charge. The valence-band top is the perfect cell's highest level, moved by HSE06's own step from its k-point to the true top, and the gap of 0.5 eV is HSE06's by our DFT code. The step from the perfect cell's highest filled level to the valence-band top is 0.32 eV, by two HSE06 runs in our DFT code on r²SCAN+rVV10's structures: the perfect supercell at its one k-point, and the crystal's own cell on a k-mesh. Having only one k-point shifts that level, usually downwards through the exact exchange, and counting the step from it cancels that error.", "As the Fermi level rises through the gap, the defect's charge goes from +1 to 0. (+1/0) lies 0.30 eV above the valence-band top and 0.17 eV below the conduction-band bottom. No negative state was found to be stable in the gap (though the crossing (0/−1) lies only 0.12 eV inside the conduction band).", "Counting from the valence-band top, the study from r²SCAN+rVV10's energies, in the same gap, has (+1/0) at 0.26 eV.", "At a charge of 0, with two unpaired electrons and 36% of the atoms' spin on two In, it has 4 In at 2.72 to 2.80 Å, where As had 4 In at 2.63 Å. At a charge of +1, with one unpaired electron and 52% of the atoms' spin on three In, it has 4 In at 2.77 to 2.97 Å, where As had 4 In at 2.63 Å.", "The remaining notes are on the crystal's structure and ground state.", "The crystal lies 7 meV per atom above another structure of this formula, a measured one (COD 1537448) in space group F-43m.", "In r²SCAN+rVV10, a gap as narrow as this crystal's is often half the real one, or less."]}, "run_times": {"this_property": ["Our DFT code, r²SCAN single point, 2 runs (4 atoms): 6 s (108 k-points) and 10 s (486 k-points) on 4 vCPUs (Intel Xeon).", "Our DFT code, r²SCAN single point with band energies, 3 runs (4 atoms): from 6 s (245 k-points, bands at 3 k-points) to 14 s (245 k-points, bands at 112 k-points) on 4 vCPUs, summing to 28 s.", "Our DFT code, HSE06 single point (4 atoms, 196 k-points): 16 s on 16 vCPUs (AMD EPYC).", "Our DFT code, HSE06 single point with band energies (4 atoms, 196 k-points, bands at 3 k-points): 43 s on 16 vCPUs (AMD EPYC).", "Our DFT code, r²SCAN DFPT permittivity and Born charges with their ground state (4 atoms, 75 k-points): 95 s on 4 vCPUs (AMD EPYC).", "Our DFT code, r²SCAN DFPT Γ-point phonons with their ground state (4 atoms, 75 k-points): 3.8 min on 4 vCPUs (AMD EPYC).", "pydefect, finite-size charge corrections, 27 runs: 2 to 3 s each on 4 vCPUs, summing to 58 s.", "Our DFT code, HSE06 single point of the perfect supercell for the step to the valence-band top (48 atoms, 1 k-point): 24 s on 16 vCPUs (Intel Xeon).", "Our DFT code, HSE06 single point with band edges for the step to the valence-band top (4 atoms, 196 k-points): 11 s on 16 vCPUs (Intel Xeon).", "Its runs, timed or not, include those on the perfect crystal, and the semilocal search for the defect's structures."]}}